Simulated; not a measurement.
{"formula": "K2S2O7", "space_group": "C2/c", "property": "band gap", "method": {"name": "HSE06, without phonons or spin–orbit coupling, but for the values that name the coupling", "program": "dft"}, "notes": ["HSE06's band edges were sought on its k-mesh, at points where the ground state's bands lie at or near their edges, and where its own levels pointed to a narrower gap. So a place that symmetry doesn't fix is usually taken from those bands, and is only rough.", "Coordinates of k are in the reciprocal axes of the conventional cell."], "values": {"band_gap_eV": 7.5, "gap_type": "indirect", "valence_top_at": "near k = (0.38, 0.44, 0.24)", "conduction_bottom_at": "Γ", "least_direct_gap_eV": 7.54, "least_direct_gap_at": "Γ", "band_gap_with_spin_orbit_eV": 7.5}, "structure": {"cell": {"a": 12.313, "b": 7.302, "c": 7.287, "beta": 93.51}, "sites": [["K", "8f", 0.1469, 0.1479, 0.3567], ["S", "8f", 0.1026, 0.3188, 0.8608], ["O", "4e", 0, 0.5757, 0.25], ["O", "8f", 0.0568, 0.2108, 0.0045], ["O", "8f", 0.1525, 0.2056, 0.725], ["O", "8f", 0.1681, 0.473, 0.9238]], "relaxed_in": "r²SCAN", "starting_structure": "a calculated one from the Materials Project"}, "ground_state": {"method": "r²SCAN", "program": "dft", "energy_above_hull_meV_per_atom": 0, "band_gap_eV": 6.28, "magnetic_order": "none"}, "notes_on_the_results": {"notes": ["Spin–orbit coupling doesn't change the gap in r²SCAN on this structure, and so is taken not to change HSE06's."], "on_the_method": {"known_error": "In our tests on 19 crystals other than halides to which it gave over 6 eV, HSE06 missed the measured gap, mostly an edge of absorption, by 0.65 eV on average, and was usually too narrow."}}, "run_times": {"this_property": ["HSE06 single point with band energies (22 atoms, 18 k-points, bands at 5 k-points): 25 s on 16 vCPUs (AMD EPYC).", "r²SCAN+SOC single point with band energies (22 atoms, 36 k-points, with a search for the band edges over many further k-points): 20 s on 16 vCPUs (AMD EPYC).", "Together these used 12 vCPU-minutes.", "Of these, the runs added for a study of the band edges with spin–orbit coupling (methods run: r²SCAN+SOC) used 5.3 vCPU-minutes.", "A calculation may also rest on runs that weren't added for it."]}}